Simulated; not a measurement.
{"formula": "KPu2Cl6", "space_group": "P-31m", "property": "orbital make-up of the electronic states", "method": {"name": "r²SCAN+U (U = 1 eV on Pu), with Löwdin's projections of the states", "program": "dft", "known_error": "We haven't tested it with a U on an f shell, and without a U another choice of orbitals often changes a share by 10 to 60% of itself, and typically moves a centre by 0.1 eV, or by 0.3 for an early metal's d and 0.7 for a metal's p."}, "notes": ["The DFT code projects the states on free atoms' orbitals, made orthogonal by Löwdin's method, and our own script averages over energy, so counts and shares are approximate.", "A shell's centre is the mean energy of the middle 80% of its filled states, over all its element's atoms, and its marks are the means around their 10% and 90% points. Its count includes its share of the bonds, so a formally empty shell has one too.", "Energies are from the valence-band top, and states are counted down to −12 eV, or −17 for K 3p, Pu 6d and Cl 3p. A shell may have gaps between its marks, so its centre is a mean and needn't be a level. Weight in a distant band can pull a mark far out, and the centre too.", "The U lowers the filled states of the shell that it acts on and raises the empty ones, so these figures depend on its size.", "In reality the 5f states of Pu are much changed by spin–orbit coupling and by correlation, which are left out, so their figures are only a rough guide.", "The shares of the highest filled and the lowest empty state are means over any states that are degenerate with them. Those within 0.3 eV can differ, since a flatter band nearby can outweigh that state.", "The rest of the states lies in shells that aren't named, such as most elements' outer s, or in no orbital, as between the atoms. Most metals' empty p shells aren't projected on, so their neighbours' counts and shares take in part of that weight.", "The d shell of Pu is wide enough to take in part of the neighbours' states, so its weight in the filled states can be too high.", "The remaining notes are on the crystal's structure and ground state.", "In our tests, r²SCAN+U put plutonium's dihalides, Pu₂Cl₅ and Pu₂Br₅ 40 to 110 meV per atom below mixtures of the metal and the trihalide. That is doubtful, since a study of the phase diagram of Pu and PuCl₃ found no lower chloride (Los Alamos report LADC-5728).", "The ground state's two gaps alone don't show whether spin–orbit coupling has inverted the bands.", "r²SCAN+U can choose the wrong magnetic order, or give one to a crystal that really has none."], "caution": "The crystal's structure or ground state is in some doubt; see the notes after the results.", "values": {"filled_shells": {"K 3p": {"electrons_per_atom": 5.9, "centre_eV": -15.18, "lower_mark_eV": -15.2, "upper_mark_eV": -15.2}, "Pu 6d": {"electrons_per_atom": 1.1, "centre_eV": -5.54, "lower_mark_eV": -6.5, "upper_mark_eV": -4.7}, "Pu 5f": {"electrons_per_atom": 5.6, "centre_eV": -1.36, "lower_mark_eV": -2.5, "upper_mark_eV": -0.6}, "Cl 3p": {"electrons_per_atom": 5.4, "centre_eV": -5.15, "lower_mark_eV": -5.9, "upper_mark_eV": -4.5}}, "shares_within_0.3_eV_of_the_valence_band_top_percent": {"Pu 5f": 94, "Pu 6d": 3, "Cl 3p": 1, "the rest": 1}, "shares_within_0.3_eV_of_the_conduction_band_bottom_percent": {"Pu 5f": 93, "Cl 3p": 5, "Pu 6d": 1, "the rest": 1}, "shares_of_the_highest_filled_state_percent": {"Pu 5f": 92, "Pu 6d": 5, "Cl 3p": 2, "the rest": 1}, "shares_of_the_lowest_empty_state_percent": {"Pu 5f": 94, "Cl 3p": 4, "Pu 6d": 1, "the rest": 1}, "other_spins_edge_below_the_valence_band_top_eV": 4.38, "other_spins_edge_above_the_conduction_band_bottom_eV": 1.78, "top_and_bottom_have_opposite_spins": false}, "structure": {"cell": {"a": 7.356, "c": 6.511}, "sites": [["K", "1a", 0, 0, 0], ["Pu", "2d", "1/3", "2/3", 0.5], ["Cl", "6k", 0.3618, 0, 0.2656]], "relaxed_in": "r²SCAN+U (U = 1 eV on Pu)", "starting_structure": "a calculated one from the Alexandria database"}, "ground_state": {"method": "r²SCAN+U", "program": "dft", "energy_above_hull_meV_per_atom": 24, "magnetic_order": "ferromagnetic", "kind_of_order_is_decided_in_this_method": false}, "notes_on_the_results": {"notes": ["The highest energy at which K 3p holds most of the states is −15.16 eV, and the next band begins 8.80 eV above that.", "The remaining notes are on the crystal's structure and ground state.", "The lowest calculated mixture of competing phases rests on the fitted energy of Pu, with which that metal's compounds can be off by 1 eV for each of its atoms. Alloys and other metal-rich compounds of Pu are left out in r²SCAN+U, and one of them might lower the mixture.", "The ground state's moments on plutonium are the spins alone, without the orbital moments that spin–orbit coupling brings. The real moments on plutonium, and their order, may be quite different, or they may vanish.", "The magnetic order is undecided, since the lowest states are too close to rank with confidence.", "An order of the f orbitals strains the crystal by up to 1.4% and shifts atoms by up to 0.09 Å, which is averaged out in the structure that is given.", "The electrons with a U may settle in several states, and this is the lowest that a search found in this cell. An order of f orbitals can distort a crystal far more here than it really does."]}, "run_times": {"this_property": ["r²SCAN+U single point with density of states (9 atoms, 5×5×5 k-mesh, 9×9×9 k-mesh for the density of states, spin-polarised): 3.0 min on 16 vCPUs (Intel Xeon)."]}}